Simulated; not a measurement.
{"formula": "Co4Pt", "space_group": "I4/m", "property": "magnetic ground state among collinear orders", "method": {"name": "r²SCAN", "program": "dft", "known_error": "On metals of V to Ni other than oxides and halides in our tests, it told rightly whether a magnet has a net moment or is an antiferromagnet in 82 of 96, made strong magnets' net moments 14% too large on average, and gave moments to 13 of 22 that have no magnetic order. Its competing phases and elements may have used one too. Put on one zero, their energies agreed within 0.13 meV per atom in nine of ten, but about one magnetic run in fifty ended in another state."}, "notes": ["The moments are spins alone, and a site's is that within a sphere whose radius is about 0.4 of its atom's shortest bond.", "The values with spin–orbit coupling rest on a further run, with no atom moved and the spins started along c. All the others leave it out.", "Moments that are too large can reverse the polarisation's sign, as they do in iron.", "r²SCAN puts the magnetic metals Cr, Fe and Co too low in energy beside many of their compounds, so one that has been made can seem unstable, most of all where that element is among its competing phases.", "In our tests r²SCAN made most magnetic metals' net moments too large, a few by over half. A weak moment can be several times too large, and even a large one may not be real."], "caution": "Some of these results are doubtful; see the notes after them.", "values": {"magnetic_order": "ferromagnetic", "kind_of_order_is_decided_in_this_method": true, "net_moment_μB_per_formula_unit": 8.07, "magnetisation_T": 1.58, "site_moments_μB": {"Co": 2.04, "Pt": 0.4}, "spin_polarisation_at_fermi_level_percent": -73, "with_spin_orbit": {"sizes_of_spin_moments_μB": {"Co": 2.03, "Pt": 0.39}, "net_spin_moment_μB_per_formula_unit": 8.0}, "without_it_on_the_same_k_points": {"sizes_of_spin_moments_μB": {"Co": 2.03, "Pt": 0.39}, "net_spin_moment_μB_per_formula_unit": 8.0}, "list_of_orders": [{"order": "parallel spins", "energy_meV_per_magnetic_atom": 0}, {"order": "spins opposed in none of the Co–Co pairs at 2.46 Å, none at 2.51 Å, half at 2.62 Å and half at 3.63 Å", "energy_meV_per_magnetic_atom": 126}, {"order": "spins opposed in none of the Co–Co pairs at 2.46 Å, none at 2.51 Å, all at 2.62 Å and all at 3.63 Å", "energy_meV_per_magnetic_atom": 193}, {"order": "spins opposed in none of the Co–Co pairs at 2.46 Å, half at 2.51 Å, 1/4 at 2.62 Å and none at 3.63 Å", "energy_meV_per_magnetic_atom": 219}, {"order": "spins opposed in all of the Co–Co pairs at 2.46 Å, half at 2.51 Å, 1/4 at 2.62 Å and half at 3.63 Å", "energy_meV_per_magnetic_atom": 250}]}, "structure": {"cell": {"a": 5.739, "c": 3.606}, "sites": [["Co", "8h", 0.192, 0.4047, 0], ["Pt", "2a", 0, 0, 0]], "relaxed_in": "r²SCAN", "starting_structure": "a calculated one from the Alexandria database"}, "ground_state": {"method": "r²SCAN", "program": "dft", "energy_above_hull_meV_per_atom": 58}, "notes_on_the_results": {"notes": ["By their coarse meshes of k-points, the list's energies can be several meV off.", "The polarisation is averaged over about 0.1 eV, and is negative since it favours the minority spin.", "This is the lowest state found from 13 collinear starts. The list's distances and energies, per Co, are from rougher runs with fewer k-points, on the structure relaxed from parallel spins. With the two compared states relaxed and with the full k-points, the best other state lies 102 meV per Co higher. The list leaves out further states, from +255 up."]}}